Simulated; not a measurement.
{"material": "amorphous In₈₄Si₁₀Sn₆ oxide", "nominal_atomic_percent": {"In": 32.56, "O": 61.24, "Si": 3.88, "Sn": 2.33}, "how_its_cells_were_made": "The learned potential PET-MAD-S 1.6 cooled 6 melts of about 98 atoms (starting temperature 3100 to 3600 K) at 73 to 200 K/ps, with its pressure corrected to DFT's, to 45% of their starting temperature, and then to 300 K in a few ps. VASP, in r²SCAN+rVV10 without spin, then relaxed each glass's atoms and volume at 0 K. Springs kept the hot anions from pairing. So fast a quench leaves more disorder than a real glass has, and the composition may really crystallise or unmix.", "cell": "Number 6 of 6. One cell's values scatter about the glass's.", "atoms_in_the_cell": {"In": 32, "O": 62, "Si": 4, "Sn": 3}, "structure": {"method": "A learned potential's quench, last relaxed in r²SCAN+rVV10 by our DFT code.", "cubic_cell_side_angstrom": 10.947, "positions_angstrom": {"In": [[0.43, 8.88, 5.77], [0.14, 1.55, 7.17], [3.73, 1.59, 1.34], [3.56, 3.1, 4.59], [1.13, 4.41, 2.07], [10.58, 3.46, 4.83], [9.98, 10.67, 10.05], [2.05, 4.95, 7.33], [2.42, 7.11, 0.67], [9.72, 5.55, 6.98], [3.23, 9.61, 3.46], [7.56, 4.43, 9.02], [2.3, 10.5, 9.18], [7.53, 7.0, 0.82], [4.81, 9.34, 0.27], [8.92, 10.86, 5.4], [7.52, 8.14, 5.6], [2.42, 6.15, 4.29], [1.44, 7.73, 8.59], [8.02, 8.07, 8.97], [4.02, 8.47, 6.52], [4.45, 4.62, 1.12], [5.77, 5.32, 6.12], [4.52, 2.85, 8.65], [1.41, 2.7, 10.2], [6.68, 1.61, 10.8], [10.36, 8.0, 2.86], [7.06, 2.42, 6.2], [8.25, 5.34, 3.37], [6.57, 10.6, 2.88], [9.14, 3.15, 1.14], [6.33, 10.59, 8.34]], "O": [[3.79, 8.19, 1.97], [3.02, 8.76, 10.24], [2.59, 3.35, 0.97], [10.22, 3.76, 2.81], [3.29, 6.76, 7.95], [8.14, 10.15, 9.37], [4.11, 6.16, 10.69], [0.71, 1.65, 5.06], [2.6, 3.52, 8.7], [8.72, 5.23, 0.93], [4.12, 1.98, 6.33], [9.48, 8.81, 4.78], [5.89, 3.59, 4.83], [2.93, 5.67, 2.27], [1.04, 7.65, 4.15], [6.32, 1.84, 8.12], [5.02, 2.97, 10.76], [8.71, 0.03, 3.24], [7.28, 10.1, 6.5], [7.67, 4.4, 6.92], [0.14, 1.1, 2.54], [2.58, 0.98, 10.62], [3.9, 7.67, 4.53], [8.08, 2.91, 10.28], [0.52, 9.44, 9.41], [9.24, 7.67, 10.61], [6.51, 1.31, 4.35], [5.97, 5.91, 1.95], [9.22, 0.94, 0.78], [3.59, 4.97, 5.75], [0.42, 6.55, 1.54], [2.16, 0.78, 7.43], [2.66, 1.51, 3.34], [1.67, 4.16, 4.16], [8.65, 7.39, 7.18], [5.37, 4.74, 8.22], [6.13, 9.06, 4.18], [6.49, 1.49, 1.91], [10.37, 9.66, 1.55], [3.71, 10.42, 5.34], [9.09, 1.98, 5.89], [4.43, 10.7, 2.08], [10.47, 10.53, 6.73], [7.58, 3.49, 2.81], [1.21, 6.27, 10.0], [6.67, 6.42, 4.55], [9.6, 5.31, 4.94], [0.01, 1.42, 9.26], [4.75, 3.07, 2.74], [5.43, 0.15, 10.25], [0.29, 3.73, 6.89], [0.02, 3.93, 0.21], [4.3, 10.47, 7.75], [6.42, 8.73, 1.5], [0.68, 6.56, 6.96], [2.07, 9.01, 7.05], [6.9, 6.27, 9.8], [9.52, 5.23, 9.01], [1.3, 10.23, 3.98], [8.46, 7.28, 2.71], [5.73, 7.32, 6.98], [5.82, 8.55, 9.36]], "Si": [[1.22, 0.89, 3.75], [6.3, 2.59, 3.3], [9.84, 0.13, 2.08], [3.53, 0.47, 6.6]], "Sn": [[5.03, 6.67, 8.99], [5.49, 7.48, 3.1], [10.3, 5.91, 10.74]]}}, "density": {"method": "The volume that VASP's r²SCAN+rVV10 gave after the learned potential's quench.", "known_error": "It was 4% from the measured density (root mean square) in 45 oxide glasses and dense films.", "g_per_cm3": 6.5}, "thermal_conductivity": {"method": "Calculated by the harmonic theory of Allen and Feldman, in r²SCAN+rVV10 without spin, by our plane-wave PAW DFT code. That relaxed the cell's atoms again at its volume, to 0.003 eV/Å, and found its force constants by perturbation theory, at 500 eV and Γ. They were interpolated to 4×4×4 wavevectors, with the long-ranged forces of the Born charges. A mode's diffusivity sums its couplings to the others by the heat flux, and we gave that sum's delta function a Gaussian's standard deviation of 1 meV, which is four spacings of the lower half of the modes. The modes have Bose–Einstein statistics, and the structure is frozen at every temperature. Anharmonicity, the long free paths of sound waves, any electrons' heat and a film's interfaces are left out.", "known_error": "It usually reads low, and it failed its check on films. For about 55 bulk oxide glasses at room temperature, it gave a median 0.8 of the measured value, and 0.65 to 1.1 for eight in ten. About a quarter of those were measured as diffusivities, which we multiplied by our own heat capacities. For 19 oxide and nitride films the median was 0.8 too, but that range was 0.5 to 1.6, and it predicted the changes between one laboratory's films no better than assuming none. In–Zn and In–Ga–Zn oxides read 0.45 to 0.75, and no oxide of Hf or Zr could be checked. Other temperatures are nearly unchecked, and the cold values can be much lower still, as Si₃N₄'s was at 100 K.", "cautions": ["Some of these results are doubtful; see the notes after them."], "at_300_k_w_per_m_k": 0.775, "along_x_y_and_z_at_300_k_w_per_m_k": [0.784, 0.781, 0.761], "by_temperature_w_per_m_k": {"100 K": 0.444, "150 K": 0.578, "200 K": 0.67, "250 K": 0.733, "300 K": 0.775, "400 K": 0.826, "500 K": 0.854, "600 K": 0.87}, "notes_on_the_results": {"cautions": ["In this cell, some interpolated modes away from Γ are imaginary, and are left out."]}}, "dielectric_response": {"method": "Perturbation theory in r²SCAN+rVV10 by our DFT code, on a shifted 2×2×2 mesh, with the ions' part from the harmonic modes at Γ. One soft mode can dominate that part in a cell.", "known_error": "These weren't themselves checked against measurements. In 356 oxide cells both constants were a median 2% above those of a method in VASP, whose static constant erred by about 25% against measured oxides. That one was 1.6 to 1.8 times too high for five of nine films with much La or Zr, and only 0.4 to 0.6 of the four highest measured constants, those of Nb₂O₅, SrTa₂O₆, LaLuO₃ and a bismuth borate.", "electronic_dielectric_constant": 4.27, "static_dielectric_constant": 16.4, "mean_born_charges_e": {"In": 3.29, "O": -2.11, "Si": 3.33, "Sn": 4.0}}, "notes_on_the_results": {"remarks": ["1 of the 6 melts showed Bragg peaks at first, and ended amorphous only when cooled again, faster."]}, "run_times": ["r²SCAN+rVV10 relaxation, perturbation theory with a field and Allen–Feldman sums in our DFT code (101 atoms): 528 s on 16 vCPUs (AMD EPYC)."]}